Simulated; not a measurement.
{"step": "H in the N vacancy → the vacancy + H on a nearby anion, in a cell of charge +2", "site": "a vacancy of N", "place": "1.4 Å into the amorphous Si₂N₂O from interface 1, Si(001) under Si₂N₂O", "stack": "Si₂N₂O on Si(001)", "series": ["the reactions of one N vacancy (at N159, a vacancy of N) in a stack of Si₂N₂O on Si(001), by the reagent", "the step H in the N vacancy → the vacancy + H on a nearby anion, in a cell of charge +2, at the N vacancy of amorphous Si₂N₂O in a stack of Si₂N₂O on Si(001), by its depth at interface 1, Si(001) under Si₂N₂O"], "model": "The clean cell has 244 atoms and is 11.5 × 11.5 Å in the plane. It repeats 18 Å of Si and 10 Å of amorphous Si₂N₂O, with no vacuum. In the plane the Si has r²SCAN's lattice constant (a = 5.444 Å). The film is one small, fully bonded network of about 2.9 g/cm³, which stands in for the glass. The channel's atoms with one, two and three bonds to O or N number 2, 6 and 1 at interface 1, and 2, 6 and 1 at interface 2. The cell is one of 48 networks that were annealed by switching bonds under a model of springs, with eight H atoms on chosen sorts of site. The learned potential PET-MAD relaxed the lowest, and r²SCAN chose among eight for a low energy, a clean gap, a small field in the channel and a usual density. The first choice broke bonds as it aged, and this is a later one. The cell was aged until 47 anneals and pushes with PET-MAD proposed nothing that r²SCAN put 0.01 eV lower. r²SCAN then relaxed its atoms and its period. A real interface has many local structures, and this is only one.", "method": "Plane-wave PAW DFT in our DFT code, with waves that fade out about a cutoff of 510 eV and end at 561, the one k-point (¼, ¼, ¼) and 0.01 eV of Gaussian smearing. A model of springs sketched routes for this step, with its possible partners and the sides from which they meet. A learned potential followed those, and proposed 4 routes. The meta-GGA r²SCAN took a single point at each one's top, and relaxed the ends of each, with all atoms free in a fixed lattice. It ran a climbing-image nudged elastic band of five inner images on 1 of them. The screened hybrid HSE06 then relaxed that route's ends and band again. The values in the double range-separated hybrid HISS are single points on HSE06's structures. A charge's periodic images are removed by this study's own solution of Komsa and Pasquarello's model for layered dielectrics. A band edge is the bulk's in the same functional, lined up by the potential in its layer. Every functional's start, top and end were solved with a search for lower electronic states. This is one step at one site of one model, and another mechanism can be lower. The energies have no vibrations, tunnelling or temperature.", "known_errors": "Against 10 measured activation energies of H₂'s reaction with dangling bonds and of the H's loss, with zero-point terms, HSE06 was 0.35 eV off on average (16% of their size). That missed our marks, but beat predicting no change between like cases. The others' mean misses were: HISS 0.36 eV (17%), r²SCAN 0.39 eV (18%). At the Si and Ge of a channel, its barriers counted from H₂ in the gas were on average 0.33 eV too low (21%), and its energies to free an H atom 0.48 eV too high (18%). Some of the measured barriers count from H₂ dissolved in the oxide, which could move that first error by 0.1 eV (6%) either way. Those are all in Si, SiGe, SiC or SiO₂, and no other material's, passivant's or step's energy was checked. In 162 cases drawn at random, a wider search from another seed found a top over 0.1 eV lower in r²SCAN for 11, by up to 1.05 eV (65% of its barrier). In 124 cases, VASP's r²SCAN barrier on the same structures differed by 0.01 eV on average (0.9%).", "notes": ["In r²SCAN another route's end, with the products placed otherwise, lies 0.60 eV under this one's, so the barrier from there is that much higher."], "conventions": "The reaction energy is the end's less the start's. Each is this route's own local minimum, with the reactants or the products side by side, and their lowest form can lie well under it. Atoms keep their numbers in the clean stack, but for added ones and the site's own H, which follow those, and z runs across the layers. Each near atom is given in one periodic image, so a bond may cross the cell's edge. An IAO charge is an atom's charge in our DFT code's intrinsic atomic orbitals. This thin cell's gap is wider than the bulk's, so it can hold a carrier on atoms that it would leave in a thick layer.", "bonds_in_HSE06": {"broken": ["Si199–H245"], "formed": ["N122–H245", "Si199–Si213"]}, "barrier_eV": {"HSE06": 1.51, "HISS": 1.76, "r²SCAN": 1.46}, "reverse_barrier_eV": {"HSE06": 0.73, "HISS": 0.86, "r²SCAN": 0.57}, "reaction_energy_eV": {"HSE06": 0.78, "HISS": 0.89, "r²SCAN": 0.89}, "agreement_of_the_functionals": {"spread_of_the_barrier": "0.30 eV, or 20% of HSE06's barrier", "all_give_the_reaction_energy_one_sign": true}, "paths": {"HSE06": {"distance_along_it_angstrom": [0.0, 0.43, 0.9, 1.42, 1.91, 2.36, 2.85], "uncorrected_energy_eV": [0.0, 0.05, 0.22, 0.77, 1.47, 0.85, 0.72], "lengths_angstrom": {"N122–H245": [3.16, 2.87, 2.53, 2.03, 1.46, 1.06, 1.03], "Si188–H245": [3.45, 3.25, 3.06, 2.77, 2.47, 2.28, 2.26], "Si199–Si213": [3.31, 3.21, 3.07, 2.85, 2.71, 2.59, 2.53], "Si199–H245": [1.5, 1.53, 1.57, 1.66, 1.95, 2.31, 2.46]}}, "r²SCAN": {"distance_along_it_angstrom": [0.0, 0.53, 0.92, 1.38, 1.87, 2.3, 2.75], "uncorrected_energy_eV": [0.0, 0.08, 0.26, 0.76, 1.42, 0.93, 0.83], "lengths_angstrom": {"N122–H245": [3.09, 2.75, 2.46, 2.03, 1.44, 1.06, 1.04], "Si188–H245": [3.41, 3.19, 3.02, 2.77, 2.47, 2.28, 2.27], "Si199–Si213": [3.28, 3.16, 3.03, 2.83, 2.68, 2.58, 2.53], "Si199–H245": [1.52, 1.54, 1.57, 1.65, 1.95, 2.31, 2.45]}}}, "hydrogen's_vibrations_in_r²SCAN": {"moving_atoms_with_all_others_held": ["H245"], "harmonic_modes_per_cm": {"start": [604, 896, 1931], "top": ["1250i", 1089, 1201], "end": [1012, 1130, 3007]}, "zero_point_energy_to_add_eV": {"barrier": {"H": -0.071, "D": -0.05}, "reverse_barrier": {"H": -0.177, "D": -0.125}, "reaction_energy": {"H": 0.106, "D": 0.075}}}, "rates": {"about": "Estimates as (kT/h) exp(−barrier/kT), with any zero-point term above, and with no entropy or tunnelling. They are for atoms that already lie as at that end, so the supply of a reactant isn't in them. A barrier under 0.15 eV has none, nor has a path with no top between its ends, or an end that is held or that lies over a dip. The isotope ratio is from the harmonic partition functions of the modes above. An error of 0.1 eV is a factor of 18 at 125 °C, and of 6 at 400 °C.", "forward at 125 °C": {"log10_per_second": {"HSE06": -5.3, "HISS": -8.5, "r²SCAN": -4.7}, "spread_in_decades": 3.8, "rate_over_that_with_D_for_every_moving_H": 2.1}, "forward at 400 °C": {"log10_per_second": {"HSE06": 2.4, "HISS": 0.5, "r²SCAN": 2.7}, "spread_in_decades": 2.2, "rate_over_that_with_D_for_every_moving_H": 1.7}, "reverse at 125 °C": {"log10_per_second": {"HSE06": 5.9, "HISS": 4.3, "r²SCAN": 7.9}, "spread_in_decades": 3.6, "rate_over_that_with_D_for_every_moving_H": 4.6}, "reverse at 400 °C": {"log10_per_second": {"HSE06": 9.0, "HISS": 8.0, "r²SCAN": 10.2}, "spread_in_decades": 2.2, "rate_over_that_with_D_for_every_moving_H": 2.5}}, "electrons_in_HSE06": {"gap of Si, eV": 1.13, "start": {"iao_charges": {"H245": -0.18, "Si199": 1.35, "Si213": 1.06, "Si188": 1.57, "N122": -1.11}}, "top": {"iao_charges": {"H245": 0.12, "Si199": 1.15, "Si213": 0.87, "Si188": 1.58, "N122": -0.98}, "localised orbitals over the valence edge of Si": [{"eV": 0.99, "spin": "both", "filling": 0.0, "largest_shares": {"Si199": 0.23, "H245": 0.14, "Si213": 0.08, "N122": 0.07}}]}, "end": {"iao_charges": {"H245": 0.31, "Si199": 1.05, "Si213": 0.77, "Si188": 1.59, "N122": -0.91}}}, "ends_in_HSE06": {"start": [{"atom": "H245", "bonds_angstrom": {"Si199": 1.504}}, {"atom": "Si199", "bonds_angstrom": {"H245": 1.504, "N146": 1.698, "N141": 1.729, "N128": 1.751}, "bond_angles_degrees": [90.2, 101.4, 103.8, 106.1, 125.8, 132.4]}, {"atom": "Si213", "bonds_angstrom": {"N123": 1.688, "N165": 1.731, "Si113": 2.291}, "bond_angles_degrees": [105.8, 118.5, 132.0]}, {"atom": "Si188", "bonds_angstrom": {"O221": 1.636, "N121": 1.698, "N122": 1.703, "N169": 1.844}, "bond_angles_degrees": [89.5, 100.3, 110.1, 110.6, 115.6, 125.0]}, {"atom": "N122", "bonds_angstrom": {"Si188": 1.703, "Si182": 1.727, "Si219": 1.733}, "bond_angles_degrees": [108.4, 112.9, 130.5]}], "end": [{"atom": "H245", "bonds_angstrom": {"N122": 1.034}}, {"atom": "Si199", "bonds_angstrom": {"N146": 1.717, "N128": 1.793, "N141": 1.808, "Si213": 2.529}, "bond_angles_degrees": [87.3, 95.3, 97.5, 121.6, 123.7, 129.1]}, {"atom": "Si213", "bonds_angstrom": {"N123": 1.737, "N165": 1.819, "Si113": 2.3, "Si199": 2.529}, "bond_angles_degrees": [98.1, 98.5, 103.2, 113.8, 120.8, 121.8]}, {"atom": "Si188", "bonds_angstrom": {"O221": 1.609, "N121": 1.678, "N169": 1.793, "N122": 1.806}, "bond_angles_degrees": [92.2, 103.4, 107.7, 110.8, 119.7, 120.2]}, {"atom": "N122", "bonds_angstrom": {"H245": 1.034, "Si188": 1.806, "Si182": 1.815, "Si219": 1.828}, "bond_angles_degrees": [99.2, 102.3, 104.3, 106.7, 110.7, 130.1]}]}, "near_atoms_in_HSE06_angstrom": {"start": {"H245": [-0.59, -0.05, -1.49], "N122": [0.76, -0.5, 1.34], "Si199": [-1.95, 0.33, -0.97], "Si213": [1.17, 0.52, -2.07], "N165": [2.28, 0.43, -0.75], "Si188": [0.86, -2.13, 0.85], "Si182": [2.26, 0.27, 0.97], "N141": [-2.43, -1.02, -0.01], "Si219": [-0.06, 0.23, 2.68], "O228": [-1.58, 0.07, 2.26], "N146": [-1.87, 2.0, -0.64], "O221": [1.73, -2.27, -0.52], "Si186": [-2.71, -0.87, 1.67], "N123": [1.01, 2.16, -2.43], "N167": [-0.03, 1.93, 2.81], "N121": [-0.38, -3.28, 1.06], "Si113": [0.55, -1.02, -3.66], "N128": [-3.38, 0.59, -1.95], "N145": [2.81, 1.65, 1.9], "N133": [3.45, -0.67, 1.74], "N169": [1.92, -3.08, 2.02], "N171": [0.28, -0.33, 4.24], "H170": [1.62, -2.82, 2.97], "Si183": [3.64, -2.33, 1.89], "Si206": [0.71, -4.52, 1.63]}, "top, those over 0.1 Å from the start": {"H245": [0.0, 0.0, 0.0], "N122": [0.68, -0.44, 1.21], "Si199": [-1.68, 0.35, -0.92], "Si213": [0.86, 0.53, -1.84], "N141": [-2.32, -1.04, -0.03], "N146": [-1.79, 2.02, -0.58], "N123": [0.91, 2.17, -2.35], "Si113": [0.5, -0.98, -3.56], "N128": [-3.13, 0.56, -1.96]}, "end, those over 0.1 Å from the start": {"H245": [0.07, -0.14, 0.6], "Si199": [-1.67, 0.39, -1.06], "Si213": [0.72, 0.52, -1.86], "N165": [2.13, 0.46, -0.71], "Si188": [0.91, -2.23, 0.86], "N141": [-2.26, -1.0, -0.07], "Si219": [-0.08, 0.24, 2.8], "N123": [0.88, 2.17, -2.38], "N128": [-3.19, 0.59, -2.0], "N133": [3.36, -0.67, 1.79]}}, "run_times": ["r²SCAN relaxation in our DFT code (244 atoms): 43 s on 16 vCPUs (AMD EPYC).", "r²SCAN single point with a search for lower states in our DFT code, 4 runs (244 atoms): 87 to 326 s each on 16 vCPUs (AMD EPYC, Intel Xeon, Intel Xeon 6975P-C).", "sketches of the reaction's routes from a model of springs: 4 s on 2 vCPUs (AMD EPYC).", "searches for saddles and their ends with a learned potential, and not DFT (244 atoms): 106 s on one shared H100.", "r²SCAN single point in our DFT code, 4 runs (244 atoms): 43 to 69 s each on 16 vCPUs (AMD EPYC 9755, Intel Xeon 6975P-C).", "r²SCAN relaxation of a reaction's end in our DFT code, 8 runs (244 atoms): 67 to 164 s each on 16 vCPUs (AMD EPYC, Intel Xeon, Intel Xeon Platinum 8488C).", "r²SCAN elastic band in our DFT code (244 atoms): 668 s on 16 vCPUs (Intel Xeon).", "HSE06 relaxation in our DFT code (244 atoms): 251 s on 16 vCPUs (AMD EPYC).", "HSE06 single point with a search for lower states in our DFT code (244 atoms): 364 s on 32 vCPUs (AMD EPYC).", "HSE06 relaxation of a reaction's end in our DFT code, 2 runs (244 atoms): 13 to 14 s each on one H100.", "HSE06 elastic band in our DFT code (244 atoms): 71 s on one H100.", "HSE06 single point with a search for lower states in our DFT code, 3 runs (244 atoms): 29 to 30 s each on one H100.", "HISS single point with a search for lower states in our DFT code, 3 runs (244 atoms): 45 to 56 s each on one H100.", "HISS single point with a search for lower states in our DFT code (244 atoms): 365 s on 32 vCPUs (AMD EPYC).", "r²SCAN displacements of hydrogen in our DFT code, 3 runs (244 atoms): 120 to 237 s each on 16 vCPUs (AMD EPYC, Intel Xeon, Intel Xeon 6975P-C)."]}